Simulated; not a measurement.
{"formula": "BaCuSi4O10", "space_group": "P4/ncc", "property": "phonon spectrum", "method": {"name": "harmonic phonons by finite displacements in r²SCAN", "program": "Our DFT code for the forces and phonopy 4.13 for the interpolation, with our own scripts for the force constants and sums", "known_error": "In our tests of r²SCAN, 11 of 136 crystals with a measured structure had an imaginary mode, and in 7 crystals whose lowest mode was at 20i to 73i cm⁻¹, VASP's lay within 9 cm⁻¹ of it."}, "notes": ["The LO–TO splitting is from Born charges and ε∞ found by perturbation theory in our DFT code with PBEsol+U, on the crystal as relaxed in PBEsol+U, with a U of 7 eV on Cu, so the longitudinal modes and the highest frequency are less sure than the rest.", "The zone's boundary is listed only where a wave doubles the cell.", "A negative frequency is an imaginary one.", "The remaining notes are on the crystal's structure and ground state.", "r²SCAN can choose the wrong magnetic order, or give one to a crystal that really has none."], "caution": "Some of these results are doubtful; see the notes after them.", "structure": {"origin_choice": 2, "cell": {"a": 7.452, "c": 16.291}, "sites": [["Ba", "4b", 0.75, 0.25, 0], ["Cu", "4c", 0.25, 0.25, 0.0954], ["Si", "16g", 0.016, 0.0629, 0.3455], ["O", "8f", 0.527, 0.473, 0.25], ["O", "16g", 0.0006, 0.2218, 0.8637], ["O", "16g", 0.0283, 0.1178, 0.0911]], "relaxed_in": "r²SCAN", "starting_structure": "a measured one from the Crystallography Open Database"}, "values": {"has_imaginary_modes": null, "highest_frequency_cm-1": 1292, "optical_frequencies_at_gamma_cm-1": [29, 31, 31, 33, 36, 42, 42, 51, 60, 60, 60, 64, 73, 73, 80, 80, 85, 87, 87, 92, 95, 95, 96, 98, 98, 101, 101, 106, 117, 118, 122, 133, 133, 133, 134, 134, 134, 136, 144, 149, 156, 171, 172, 199, 209, 215, 220, 227, 231, 231, 233, 233, 233, 245, 245, 246, 246, 282, 285, 285, 287, 287, 289, 289, 300, 300, 303, 315, 315, 318, 318, 318, 321, 324, 325, 331, 331, 333, 333, 345, 347, 352, 357, 369, 373, 373, 373, 382, 383, 387, 387, 388, 388, 394, 403, 415, 415, 415, 416, 416, 418, 418, 419, 419, 422, 422, 424, 424, 427, 441, 446, 456, 459, 460, 460, 463, 463, 472, 473, 511, 511, 520, 520, 535, 550, 553, 565, 577, 588, 588, 590, 590, 609, 652, 652, 653, 653, 653, 653, 752, 752, 752, 752, 752, 764, 764, 777, 782, 789, 970, 971, 994, 994, 1000, 1000, 1000, 1000, 1010, 1010, 1012, 1012, 1027, 1028, 1029, 1030, 1059, 1059, 1059, 1059, 1061, 1061, 1078, 1079, 1093, 1101, 1110, 1110, 1112, 1112, 1113, 1114, 1154, 1155, 1171, 1171, 1176, 1176, 1204, 1291], "frequencies_at_zone_boundary_cm-1": {"M": [-10, -10, 45, 45, 61, 61, 69, 69, 72, 72, 78, 78, 82, 82, 82, 82, 88, 88, 92, 92, 98, 98, 100, 100, 102, 102, 124, 124, 125, 125, 128, 128, 129, 129, 140, 140, 161, 161, 161, 161, 172, 172, 177, 177, 184, 184, 185, 185, 204, 204, 206, 206, 220, 220, 222, 222, 233, 233, 241, 241, 260, 260, 265, 265, 267, 267, 273, 273, 283, 283, 294, 294, 308, 308, 309, 309, 318, 318, 320, 320, 373, 373, 375, 375, 377, 377, 378, 378, 381, 381, 385, 385, 388, 388, 390, 390, 398, 398, 402, 402, 408, 408, 409, 409, 423, 423, 425, 425, 445, 445, 448, 448, 453, 453, 453, 453, 470, 470, 495, 495, 500, 500, 504, 504, 510, 510, 535, 535, 540, 540, 541, 541, 612, 612, 617, 617, 654, 654, 671, 671, 721, 721, 722, 722, 738, 738, 739, 739, 748, 748, 758, 758, 997, 997, 998, 998, 1010, 1010, 1013, 1013, 1013, 1013, 1015, 1015, 1037, 1037, 1039, 1039, 1048, 1048, 1048, 1048, 1060, 1060, 1061, 1061, 1118, 1118, 1125, 1125, 1128, 1128, 1134, 1134, 1176, 1176, 1181, 1181, 1188, 1188, 1193, 1193], "X": [16, 16, 24, 24, 57, 57, 59, 59, 66, 66, 68, 68, 74, 74, 75, 75, 89, 89, 94, 94, 102, 102, 104, 104, 113, 113, 113, 113, 120, 120, 121, 121, 134, 134, 135, 135, 144, 144, 145, 145, 160, 160, 161, 161, 175, 175, 179, 179, 199, 199, 200, 200, 234, 234, 236, 236, 242, 242, 244, 244, 259, 259, 261, 261, 275, 275, 275, 275, 288, 288, 301, 301, 318, 318, 323, 323, 336, 336, 338, 338, 360, 360, 362, 362, 363, 363, 363, 363, 378, 378, 378, 378, 389, 389, 389, 389, 398, 398, 402, 402, 420, 420, 420, 420, 422, 422, 422, 422, 440, 440, 440, 440, 455, 455, 459, 459, 470, 470, 484, 484, 486, 486, 489, 489, 517, 517, 534, 534, 560, 560, 561, 561, 600, 600, 600, 600, 646, 646, 658, 658, 716, 716, 717, 717, 751, 751, 755, 755, 765, 765, 768, 768, 985, 985, 986, 986, 1002, 1002, 1003, 1003, 1019, 1019, 1020, 1020, 1044, 1044, 1046, 1046, 1054, 1054, 1056, 1056, 1065, 1065, 1069, 1069, 1111, 1111, 1113, 1113, 1118, 1118, 1135, 1135, 1163, 1163, 1166, 1166, 1193, 1193, 1219, 1219], "Z": [22, 22, 22, 22, 32, 32, 48, 48, 53, 53, 53, 53, 53, 53, 56, 56, 76, 76, 76, 76, 89, 89, 89, 89, 101, 101, 101, 101, 102, 102, 108, 108, 119, 119, 134, 134, 134, 134, 141, 141, 141, 141, 154, 154, 172, 172, 209, 209, 217, 217, 230, 230, 232, 232, 232, 232, 246, 246, 246, 246, 287, 287, 287, 287, 293, 293, 293, 293, 293, 293, 317, 317, 317, 317, 319, 319, 324, 324, 332, 332, 332, 332, 346, 346, 356, 356, 370, 370, 373, 373, 382, 382, 388, 388, 388, 388, 402, 402, 416, 416, 416, 416, 418, 418, 418, 418, 419, 419, 423, 423, 423, 423, 445, 445, 458, 458, 462, 462, 462, 462, 473, 473, 516, 516, 516, 516, 551, 551, 564, 564, 589, 589, 589, 589, 611, 611, 652, 652, 652, 652, 653, 653, 752, 752, 752, 752, 756, 756, 773, 773, 786, 786, 971, 971, 994, 994, 1000, 1000, 1000, 1000, 1011, 1011, 1011, 1011, 1028, 1028, 1029, 1029, 1059, 1059, 1059, 1059, 1061, 1061, 1082, 1082, 1099, 1099, 1111, 1111, 1111, 1111, 1114, 1114, 1154, 1154, 1174, 1174, 1174, 1174, 1291, 1291], "R": [36, 36, 36, 36, 51, 51, 51, 51, 66, 66, 66, 66, 75, 75, 75, 75, 89, 89, 89, 89, 104, 104, 104, 104, 114, 114, 114, 114, 120, 120, 120, 120, 134, 134, 134, 134, 145, 145, 145, 145, 160, 160, 160, 160, 177, 177, 177, 177, 199, 199, 199, 199, 236, 236, 236, 236, 242, 242, 242, 242, 260, 260, 260, 260, 275, 275, 275, 275, 294, 294, 294, 294, 321, 321, 321, 321, 337, 337, 337, 337, 361, 361, 361, 361, 363, 363, 363, 363, 378, 378, 378, 378, 389, 389, 389, 389, 400, 400, 400, 400, 420, 420, 420, 420, 422, 422, 422, 422, 440, 440, 440, 440, 457, 457, 457, 457, 476, 476, 476, 476, 487, 487, 487, 487, 528, 528, 528, 528, 560, 560, 560, 560, 600, 600, 600, 600, 652, 652, 652, 652, 716, 716, 716, 716, 754, 754, 754, 754, 766, 766, 766, 766, 986, 986, 986, 986, 1002, 1002, 1002, 1002, 1020, 1020, 1020, 1020, 1045, 1045, 1045, 1045, 1055, 1055, 1055, 1055, 1067, 1067, 1067, 1067, 1113, 1113, 1113, 1113, 1123, 1123, 1123, 1123, 1164, 1164, 1164, 1164, 1209, 1209, 1209, 1209], "A": [37, 37, 37, 37, 63, 63, 63, 63, 72, 72, 72, 72, 89, 89, 89, 89, 89, 89, 89, 89, 92, 92, 92, 92, 114, 114, 114, 114, 127, 127, 127, 127, 136, 136, 136, 136, 161, 161, 161, 161, 174, 174, 174, 174, 185, 185, 185, 185, 206, 206, 206, 206, 220, 220, 220, 220, 237, 237, 237, 237, 262, 262, 262, 262, 270, 270, 270, 270, 288, 288, 288, 288, 309, 309, 309, 309, 319, 319, 319, 319, 375, 375, 375, 375, 376, 376, 376, 376, 383, 383, 383, 383, 389, 389, 389, 389, 400, 400, 400, 400, 408, 408, 408, 408, 424, 424, 424, 424, 447, 447, 447, 447, 453, 453, 453, 453, 478, 478, 478, 478, 502, 502, 502, 502, 526, 526, 526, 526, 540, 540, 540, 540, 614, 614, 614, 614, 662, 662, 662, 662, 722, 722, 722, 722, 739, 739, 739, 739, 753, 753, 753, 753, 997, 997, 997, 997, 1011, 1011, 1011, 1011, 1014, 1014, 1014, 1014, 1038, 1038, 1038, 1038, 1048, 1048, 1048, 1048, 1061, 1061, 1061, 1061, 1122, 1122, 1122, 1122, 1129, 1129, 1129, 1129, 1183, 1183, 1183, 1183, 1188, 1188, 1188, 1188]}, "dispersion_cm-1": {"(ζ, 0, 0)": {"ζ = 0": [0, 0, 0, 29, 31, 31, 33, 36, 42, 42, 51, 60, 60, 60, 64, 73, 73, 80, 81, 85, 87, 87, "…", 1171, 1176, 1176, 1184, 1204, 1291], "ζ = 1/4*": [7, 23, 31, 34, 35, 38, 48, 51, 53, 54, 55, 59, 68, 68, 71, "…", 1173, 1187, 1188, 1200, 1263], "ζ = 1/2": [16, 16, 24, 24, 57, 57, 59, 59, 66, 66, 68, 68, 74, 74, 75, 75, 89, 89, 94, 94, 102, 102, 104, 104, 113, 113, 113, 113, 120, 120, "…", 1135, 1135, 1163, 1163, 1166, 1166, 1193, 1193, 1219, 1219]}, "(ζ, ζ, 0)": {"ζ = 0": [0, 0, 0, 29, 31, 31, 33, 36, 42, 42, 51, 60, 60, 60, 64, 73, 73, 80, 81, 85, 87, 87, "…", 1171, 1176, 1176, 1184, 1204, 1291], "ζ = 1/4*": [-15, 20, 29, 35, 39, 41, 49, 54, 56, 57, 59, 69, 71, 71, 72, "…", 1182, 1184, 1185, 1197, 1243], "ζ = 1/2": [-10, -10, 45, 45, 61, 61, 69, 69, 72, 72, 78, 78, 82, 82, 82, 82, 88, 88, 92, 92, 98, 98, 100, 100, 102, 102, 124, 124, 125, 125, "…", 1134, 1134, 1176, 1176, 1181, 1181, 1188, 1188, 1193, 1193]}, "(0, 0, ζ)": {"ζ = 0": [0, 0, 0, 31, 31, 32, 33, 36, 42, 42, 51, 60, 60, 60, 64, 73, 73, 80, 80, 85, 87, 87, 92, "…", 1155, 1171, 1171, 1176, 1176, 1288, 1291], "ζ = 1/4*": [12, 12, 27, 29, 29, 32, 34, 37, 45, 45, 53, 59, 59, 59, 59, 73, 73, 74, 79, 79, 87, 87, "…", 1155, 1172, 1172, 1175, 1175, 1289, 1292], "ζ = 1/2": [22, 22, 22, 22, 32, 32, 48, 48, 53, 53, 53, 53, 53, 53, 56, 56, 76, 76, 76, 76, 89, 89, 89, 89, 101, 101, 101, 101, 102, 102, 108, 108, 119, 119, 134, 134, 134, 134, 141, 141, 141, 141, "…", 1111, 1111, 1111, 1111, 1114, 1114, 1154, 1154, 1174, 1174, 1174, 1174, 1291, 1291]}}, "density_of_states": {"bin_width_cm-1": 100, "percent_of_modes": [12, 14, 11, 14, 13, 6, 4, 6, 0, 3, 10, 7, 1], "percent_imaginary": 0.1}, "mean_frequency_cm-1": null, "zero_point_energy_meV_per_atom": null, "vibrational_entropy_J_per_K_mol_atoms": null, "isochoric_heat_capacity_J_per_K_mol_atoms": null}, "ground_state": {"method": "r²SCAN", "program": "our DFT code", "energy_above_hull_meV_per_atom": 4, "magnetic_order": "ferromagnetic", "kind_of_order_is_decided_in_this_method": false}, "notes_on_the_results": {"notes": ["The force constants are from frozen waves at 6 distinct wavevectors, on a superlattice that is at least 14 Å across. One more wave was calculated, where the interpolation was imaginary.", "It isn't settled whether any mode is imaginary. The lowest calculated mode is 10i cm⁻¹ at M. That mode's stiffness is within the calculation's noise of zero. It has 57% of its kinetic energy on O and 28% on Ba. O moves furthest.", "The optical frequencies at Γ are without the shift of the longitudinal modes, which takes none above the highest.", "The sums over the modes don't count as values, since they need every mode to be real, which is in doubt. With every imaginary mode, which is 0.1% of all, taken as a real one of the same size, the sums over the zone give a mean frequency of 487 cm⁻¹, a zero-point energy of 90.5 meV per atom, and at 298 K an entropy of 18.3 and a heat capacity of 16.3 J/(K·mol of atoms). The lowest gap in the spectrum runs from 789 to 970 cm⁻¹.", "The forces are those of its calculated ferromagnetic order at 0 K.", "The dispersion's lines are in the reciprocal axes of the conventional cell, and run from Γ up to the wave that doubles the primitive cell. A point with * is interpolated, which is least sure for the lowest branches, and can make a real mode imaginary. At ζ = 0 the longitudinal modes have their shift for that direction. A mode with * that lies below the lowest calculated one may be the interpolation's own error. Here the interpolation may well make the lowest modes too soft. Only the lowest and the highest modes are listed, and … stands for the rest.", "The remaining notes are on the crystal's structure and ground state.", "The magnetic order is undecided, since the lowest states are too close to rank with confidence.", "Without a U, the gap in r²SCAN of a compound with moments on an open d shell can be several times too narrow."]}, "run_times": {"this_property": ["Our DFT code, r²SCAN single point, 166 runs (spin-polarised): from 62 s (64 atoms, 30 k-points) to 8.6 min (128 atoms, 32 k-points) on 16 vCPUs (AMD EPYC), summing to 16 h.", "Our DFT code, PBEsol+U single point, 3 runs (64 atoms, spin-polarised): from 21 s (18 k-points) to 36 s (75 k-points) on 16 vCPUs (AMD EPYC), summing to 85 s.", "Our DFT code, PBEsol+U search for the lowest filling of the orbitals (64 atoms, 4 k-points, spin-polarised, light settings): 6.0 min on 4 vCPUs (AMD EPYC).", "Our DFT code, PBEsol+U relaxation (64 atoms, 18 k-points, spin-polarised, 5 steps): 41 s on 16 vCPUs (AMD EPYC).", "Our DFT code, PBEsol+U single point with band energies, 2 runs (64 atoms, 75 k-points, spin-polarised): 55 s (bands at 16 k-points) and 66 s (bands at 18 k-points) on 16 vCPUs (AMD EPYC).", "Our DFT code, PBEsol+U DFPT permittivity and Born charges with their ground state (64 atoms, 16 k-points, 16-point k-mesh for the field's response in a reduced basis, spin-polarised): 12 min on 32 vCPUs (Intel Xeon).", "phonopy, phonon spectrum and thermal properties from given force constants (64 atoms): 31 s on 4 vCPUs (Intel Xeon).", "phonopy, phonon density of states from given force constants (64 atoms): 3 s on 4 vCPUs (Intel Xeon).", "phonopy, phonon dispersion from given force constants (64 atoms): 4 s on 4 vCPUs (Intel Xeon).", "Together these used 265 vCPU-hours."]}}